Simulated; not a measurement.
{"formula": "VW4Mo2", "space_group": "P-1", "property": "orbital make-up of the electronic states", "method": {"name": "r²SCAN, with Löwdin's projections of the states", "program": "our DFT code", "known_error": "In our tests on 61 crystals, our DFT code and VASP agreed within 0.05 eV on a centre and 1 point on a share nine times in ten, but another choice of orbitals often changes a share by 10 to 60% of itself, and typically moves a centre by 0.1 eV, or by 0.3 for an early metal's d and 0.7 for a metal's p."}, "notes": ["Our DFT code projects the states on free atoms' orbitals, made orthogonal by Löwdin's method, and our own script averages over energy, so counts and shares are approximate.", "A shell's centre is the mean energy of the middle 80% of its filled states, over all its element's atoms, and its marks are the means around their 10% and 90% points. Its count includes its share of the bonds, so a formally empty shell has one too.", "Energies are from the Fermi level, and states are counted down to −17 eV. A shell may have gaps between its marks, so its centre is a mean and needn't be a level. Weight in a distant band can pull a mark far out, and the centre too.", "Densities of states are of both spins, and are converged to about 5%, except beside narrow peaks and in dips. Those at the Fermi level are averaged over about 0.1 eV, so beside a steep edge they take in its tail.", "The rest of the states lies in shells that aren't named, such as most elements' outer s, or in no orbital, as between the atoms. Most metals' empty p shells aren't projected on, so their neighbours' counts and shares take in part of that weight.", "These states are calculated without spin–orbit coupling, which would split W 5d."], "structure": {"cell": {"a": 2.725, "b": 6.831, "c": 6.834, "alpha": 118.24, "beta": 97.66, "gamma": 97.63}, "sites": [["V", "1a", 0, 0, 0], ["W", "2i", 0.1455, 0.858, 0.5747], ["W", "2i", 0.4321, 0.5745, 0.7168], ["Mo", "2i", 0.2839, 0.717, 0.1421]], "relaxed_in": "r²SCAN", "starting_structure": "a calculated one from the Alexandria database"}, "values": {"filled_shells": {"V 3d": {"electrons_per_atom": 3.9, "centre_eV": -1.8, "lower_mark_eV": -3.9, "upper_mark_eV": -0.6}, "W 5d": {"electrons_per_atom": 4.9, "centre_eV": -2.96, "lower_mark_eV": -5.0, "upper_mark_eV": -1.1}, "Mo 4d": {"electrons_per_atom": 5.2, "centre_eV": -2.87, "lower_mark_eV": -4.9, "upper_mark_eV": -1.1}}, "states_at_the_fermi_level_per_eV_per_atom": 0.4, "mean_states_per_eV_per_atom_in_ranges_from_the_fermi_level": {"−1.5 to 0 eV": 0.76, "−0.3 to 0 eV": 0.4, "0 to 0.3 eV": 0.42, "0 to 1.5 eV": 0.69}, "shares_at_the_fermi_level_percent": {"W 5d": 41, "Mo 4d": 25, "V 3d": 17, "the rest": 17}, "states_at_the_fermi_level_per_eV_per_atom_of_its_element": {"V 3d": 0.49, "W 5d": 0.29, "Mo 4d": 0.35}}, "ground_state": {"method": "r²SCAN", "program": "our DFT code", "energy_above_hull_meV_per_atom": 14, "magnetic_order": "none"}, "notes_on_the_results": {"notes": ["Within 1.5 eV of the Fermi level the density of states, per eV and atom and averaged over about 0.1 eV, is highest (1.32) at the lower end of that range. Within 1.5 eV of the Fermi level it is lowest (0.40) at −0.20 eV."]}, "run_times": {"this_property": ["Our DFT code, r²SCAN single point with density of states (7 atoms, 468 k-points, 3,025-point k-mesh for the density of states): 59 s on 16 vCPUs (AMD EPYC)."]}}